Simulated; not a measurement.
{"formula": "C20H20F6O4PS12", "space_group": "P-1", "property": "electric field gradients and quadrupole couplings", "method": {"name": "r²SCAN+rVV10", "program": "dft", "known_error": "In our tests on 74 crystals, 83 quadrupole couplings of various elements lay typically 10% from the measured ones, and within 25% four times in five, though small ones can be far off."}, "notes": ["The gradients are for atoms at rest. Vzz is the tensor's principal value of largest size. A coupling is the size of eQVzz/h, for the isotope's tabulated quadrupole moment Q (Stone, IAEA, INDC(NDS)-0833, 2021). A site's number counts its element's sites in the structure's order.", "Our tests had no ²H. Where water or a CH₃, NH₃ or NH₄ group turns, a measured coupling is an average, and can be far smaller."], "caution": "Some of these results are doubtful; see the notes after them.", "structure": {"cell": {"a": 5.662, "b": 8.867, "c": 15.851, "alpha": 101.98, "beta": 97.56, "gamma": 106.81}, "sites": [["C", "2i", 0.2915, 0.6058, 0.093], ["C", "2i", 0.3202, 0.4289, 0.1796], ["C", "2i", 0.3444, 0.9613, 0.2574], ["C", "2i", 0.3751, 0.369, 0.6416], ["C", "2i", 0.3702, 0.9733, 0.7257], ["C", "2i", 0.3938, 0.527, 0.3569], ["C", "2i", 0.3991, 0.5342, 0.8206], ["C", "2i", 0.4292, 0.3431, 0.903], ["C", "2i", 0.496, 0.162, 0.4158], ["C", "2i", 0.4956, 0.2539, 0.4964], ["H", "2i", 0.1919, 0.5007, 0.0369], ["H", "2i", 0.2209, 0.3244, 0.1229], ["H", "2i", 0.2174, 0.7045, 0.0877], ["H", "2i", 0.2568, 1.0273, 0.2194], ["H", "2i", 0.2852, 0.0572, 0.7028], ["H", "2i", 0.274, 0.8313, 0.225], ["H", "2i", 0.3289, 0.2356, 0.8483], ["H", "2i", 0.3489, 0.6452, 0.8261], ["H", "2i", 0.3037, 0.9475, 0.7845], ["H", "2i", 0.384, 0.3167, 0.964], ["P", "1a", 0, 0, 0], ["O", "2i", 0.2405, 0.5629, 0.1732], ["O", "2i", 0.3359, 0.4743, 0.892], ["S", "2i", 0.1854, 0.3856, 0.718], ["S", "2i", 0.2249, 0.3553, 0.2714], ["S", "2i", 0.2527, 0.9811, 0.3636], ["S", "2i", 0.246, 0.2016, 0.5499], ["S", "2i", 0.2521, 0.5748, 0.4453], ["S", "2i", 0.2632, 0.7819, 0.6405], ["F", "2i", 0.0271, 0.8274, 0.0099], ["F", "2i", 0.0714, 0.967, 0.9034], ["F", "2i", 0.2945, 0.0903, 0.0451]], "relaxed_in": "r²SCAN+rVV10", "starting_structure": "a measured one from the Crystallography Open Database"}, "values": {"sites": {"C1": {"Vzz_1e21_V_per_m2": 4.4, "asymmetry": 0.21}, "C2": {"Vzz_1e21_V_per_m2": -2.76, "asymmetry": 0.92}, "C3": {"Vzz_1e21_V_per_m2": 3.01, "asymmetry": 0.5}, "C4": {"Vzz_1e21_V_per_m2": 1.39, "asymmetry": 0.52}, "C5": {"Vzz_1e21_V_per_m2": 2.94, "asymmetry": 0.44}, "C6": {"Vzz_1e21_V_per_m2": 1.64, "asymmetry": 0.23}, "C7": {"Vzz_1e21_V_per_m2": -3.34, "asymmetry": 0.74}, "C8": {"Vzz_1e21_V_per_m2": 4.43, "asymmetry": 0.22}, "C9": {"Vzz_1e21_V_per_m2": 1.54, "asymmetry": 0.62}, "C10": {"Vzz_1e21_V_per_m2": 2.27, "asymmetry": 0.1}, "H1": {"Vzz_1e21_V_per_m2": 2.63, "asymmetry": 0.06, "isotope": "2H", "quadrupole_coupling_size_MHz": 0.182, "highest_NQR_line_MHz": 0.139}, "H2": {"Vzz_1e21_V_per_m2": 2.48, "asymmetry": 0.04, "isotope": "2H", "quadrupole_coupling_size_MHz": 0.172, "highest_NQR_line_MHz": 0.13}, "H3": {"Vzz_1e21_V_per_m2": 2.69, "asymmetry": 0.07, "isotope": "2H", "quadrupole_coupling_size_MHz": 0.186, "highest_NQR_line_MHz": 0.143}, "H4": {"Vzz_1e21_V_per_m2": 2.7, "asymmetry": 0.04, "isotope": "2H", "quadrupole_coupling_size_MHz": 0.186, "highest_NQR_line_MHz": 0.142}, "H5": {"Vzz_1e21_V_per_m2": 2.69, "asymmetry": 0.03, "isotope": "2H", "quadrupole_coupling_size_MHz": 0.186, "highest_NQR_line_MHz": 0.141}, "H6": {"Vzz_1e21_V_per_m2": 2.71, "asymmetry": 0.04, "isotope": "2H", "quadrupole_coupling_size_MHz": 0.187, "highest_NQR_line_MHz": 0.142}, "H7": {"Vzz_1e21_V_per_m2": 2.67, "asymmetry": 0.08, "isotope": "2H", "quadrupole_coupling_size_MHz": 0.185, "highest_NQR_line_MHz": 0.142}, "H8": {"Vzz_1e21_V_per_m2": 2.66, "asymmetry": 0.04, "isotope": "2H", "quadrupole_coupling_size_MHz": 0.184, "highest_NQR_line_MHz": 0.14}, "H9": {"Vzz_1e21_V_per_m2": 2.68, "asymmetry": 0.03, "isotope": "2H", "quadrupole_coupling_size_MHz": 0.185, "highest_NQR_line_MHz": 0.14}, "H10": {"Vzz_1e21_V_per_m2": 2.74, "asymmetry": 0.09, "isotope": "2H", "quadrupole_coupling_size_MHz": 0.189, "highest_NQR_line_MHz": 0.146}, "P": {"Vzz_1e21_V_per_m2": -0.49, "asymmetry": 0.39}, "O1": {"Vzz_1e21_V_per_m2": -19.4, "asymmetry": 0.83, "Vzz_axis": "at 90° to its shortest bond (to C)", "isotope": "17O", "quadrupole_coupling_size_MHz": 12.0, "highest_NQR_line_MHz": 3.26}, "O2": {"Vzz_1e21_V_per_m2": 17.7, "asymmetry": 0.97, "Vzz_axis": "at 29° to its shortest bond (to C)", "isotope": "17O", "quadrupole_coupling_size_MHz": 11.0, "highest_NQR_line_MHz": 2.92}, "S1": {"Vzz_1e21_V_per_m2": -22.5, "asymmetry": 0.83, "isotope": "33S", "quadrupole_coupling_size_MHz": 37.7, "highest_NQR_line_MHz": 20.9}, "S2": {"Vzz_1e21_V_per_m2": -24.8, "asymmetry": 0.75, "isotope": "33S", "quadrupole_coupling_size_MHz": 41.6, "highest_NQR_line_MHz": 22.7}, "S3": {"Vzz_1e21_V_per_m2": -22.3, "asymmetry": 0.81, "isotope": "33S", "quadrupole_coupling_size_MHz": 37.4, "highest_NQR_line_MHz": 20.7}, "S4": {"Vzz_1e21_V_per_m2": -19.6, "asymmetry": 1.0, "isotope": "33S", "quadrupole_coupling_size_MHz": 33.0, "highest_NQR_line_MHz": 19.0}, "S5": {"Vzz_1e21_V_per_m2": 19.4, "asymmetry": 0.98, "isotope": "33S", "quadrupole_coupling_size_MHz": 32.5, "highest_NQR_line_MHz": 18.7}, "S6": {"Vzz_1e21_V_per_m2": -22.5, "asymmetry": 0.81, "isotope": "33S", "quadrupole_coupling_size_MHz": 37.8, "highest_NQR_line_MHz": 20.9}, "F1": {"Vzz_1e21_V_per_m2": 18.9, "asymmetry": 0.04}, "F2": {"Vzz_1e21_V_per_m2": 19.2, "asymmetry": 0.02}, "F3": {"Vzz_1e21_V_per_m2": 19.2, "asymmetry": 0.01}}}, "ground_state": {"method": "r²SCAN+rVV10", "program": "dft", "energy_above_hull_meV_per_atom": 219, "magnetic_order": "none"}, "notes_on_the_results": {"notes": ["By Löwdin's projections, O1's p orbital along the axis of Vzz holds 1.89 electrons, and the two across it 1.42 each on average; O2's p orbital along the axis of Vzz holds 1.24 electrons, and the two across it 1.73 each on average. These counts move charge from anions to cations, so they compare only between sites with like neighbours, and to about 0.03 electron. In our tests such counts followed large changes of a gradient, but not always those of about 10%.", "At C1, C2, C3, C4, C5, C6, C7, C8, C9, C10, H1, H2, H3, H4, H5, H6, H7, H8, H9, H10, P, S1, S2, S3, S4, S5, S6, F1, F2 and F3, a coarser mesh of k-points may change the gradient by up to a quarter, or by 0.04 × 10²¹ V/m² where it is small.", "Where the asymmetry is near 1, Vzz's sign and axis say little.", "The remaining notes are on the crystal's structure and ground state.", "Its volume ends 5% smaller than in the measured structure from which it began. The calculation leaves out thermal and zero-point expansion.", "The ground state's Fermi level lies about 0.6 eV above a gap of about 0.7 eV, with 3 electrons between them for every 63 atoms, and about 0.2 eV below a gap of about 1.8 eV, with 1 hole between them for every 63 atoms. A functional without exact exchange, or a high symmetry, can spread out a carrier that the real crystal traps."]}, "run_times": {"this_property": ["r²SCAN+rVV10 single point with electric field gradients, 2 runs (63 atoms): 78 s (96 k-points) and 1.8 min (162 k-points) on 16 vCPUs (Intel Xeon).", "r²SCAN+rVV10 single point (63 atoms, 144 k-points): 3.0 min on 16 vCPUs (Intel Xeon).", "Together these used 98 vCPU-minutes."]}}